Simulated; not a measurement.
{"formula": "BaIr2Zn2B", "space_group": "P4/mmm", "property": "plasma frequency and Fermi velocity", "method": {"name": "r²SCAN", "program": "The DFT code and BoltzTraP2 26.3.1", "known_error": "In our tests on 28 metals, its plasma frequencies missed the measured ones by 13% in the median and were mostly too high, most of all in the magnets Fe and FeSn, at 1.7 and 2.6 times the measured."}, "notes": ["BoltzTraP2 interpolated the bands from 189 irreducible k-points. The sums over the Fermi surface are at 300 K, without spin–orbit coupling. The plasma frequency is Drude's, unscreened. All electrons are taken to have one mean free path λ, which isn't calculated. Correlations that make electrons heavier are left out."], "values": {"plasma_frequency_eV": 3.77, "rms_fermi_velocity_1e5_m_per_s": 5.44, "resistivity_times_mean_free_path_1e-16_ohm_m2": 19.5, "lowest_plasma_frequency_eV": 3.75, "highest_plasma_frequency_eV": 3.81, "resistivity_times_mean_free_path_along_best_axis_1e-16_ohm_m2": 18.4, "resistivity_times_mean_free_path_along_worst_axis_1e-16_ohm_m2": 20.0}, "structure": {"cell": {"a": 4.174, "c": 6.075}, "sites": [["Ba", "1a", 0, 0, 0], ["Ir", "2e", 0, 0.5, 0.5], ["Zn", "2h", 0.5, 0.5, 0.2388], ["B", "1b", 0, 0, 0.5]], "relaxed_in": "r²SCAN", "starting_structure": "a calculated one from the Alexandria database"}, "ground_state": {"method": "r²SCAN", "program": "dft", "energy_above_hull_meV_per_atom": 3, "magnetic_order": "none"}, "notes_on_the_results": {"notes": ["The plasma frequency is 3.75 eV in the ab plane and 3.81 along c, with a root mean square of 3.77. On their own k-mesh, these sums have 0.32 states per eV and atom at the Fermi level.", "The resistivity times λ is 20.0 × 10⁻¹⁶ Ω m² in the ab plane and 18.4 along c, with a harmonic mean of 19.5."]}, "run_times": {"this_property": ["r²SCAN single point with band energies, 3 runs (6 atoms, 392 k-points): from 13 s (bands at 75 k-points) to 17 s (bands at 320 k-points) on 4 vCPUs (AMD EPYC), summing to 44 s.", "BoltzTraP2, band interpolation and Boltzmann transport, 2 runs (6 atoms): 4 s (3 bands, 75 irreducible k-points) and 4 s (2 bands, 189 irreducible k-points) on 4 vCPUs (AMD EPYC).", "Together these used 3.5 vCPU-minutes."]}}